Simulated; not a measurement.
{"formula": "NaCd2Zn2P3", "space_group": "R-3m", "property": "effective masses", "method": {"name": "r²SCAN without spin–orbit coupling or phonons, as the bare bands' conductivity masses, averaged over each edge's carriers at 300 K", "program": "The DFT code and BoltzTraP2 26.3.1", "known_error": "In our tests against HSE06 with spin–orbit coupling, r²SCAN's mean masses were 8% off for the electrons of 12 semiconductors and 13% off for the holes of nine, which were mostly too light."}, "notes": ["A carrier's mass is the harmonic mean over directions.", "The distance to the next band is the least at one k-point, among the states within 0.1 eV of the edge.", "Spin–orbit coupling splits a degenerate valence top, and can make the holes' density-of-states mass lighter.", "Coordinates of k are in the reciprocal axes of the conventional cell."], "caution": "Some of these results are doubtful; see the notes after them.", "values": {"electron_mass_mₑ": 0.32, "electron_masses_by_direction_mₑ": {"in the ab plane": 0.42, "along c": 0.22}, "electron_density_of_states_mass_mₑ": 0.9, "effective_density_of_conduction_states_at_300_K_per_cm3": 2.2e+19, "conduction_bottom_at": "zone-boundary point k = (0.5, 0, 0.5)", "distance_to_the_next_conduction_band_eV": 0.68, "hole_mass_mₑ": 0.61, "hole_masses_by_direction_mₑ": {"in the ab plane": 0.41, "along c": 35}, "hole_density_of_states_mass_mₑ": 1.7, "effective_density_of_valence_states_at_300_K_per_cm3": 5.4e+19, "valence_top_at": "Γ", "distance_to_the_next_valence_band_eV": 0.0}, "structure": {"cell": {"a": 4.065, "c": 35.03}, "sites": [["Na", "3a", 0, 0, 0], ["Cd", "6c", 0, 0, 0.2023], ["Zn", "6c", 0, 0, 0.396], ["P", "3b", 0, 0, 0.5], ["P", "6c", 0, 0, 0.2765]], "relaxed_in": "r²SCAN", "starting_structure": "a calculated one, made by putting other elements into a structure from the Materials Project or the Crystallography Open Database and relaxing it with the learned potential PET-OMat"}, "ground_state": {"method": "r²SCAN", "program": "dft", "energy_above_hull_meV_per_atom": 0, "magnetic_order": "none"}, "notes_on_the_results": {"notes": ["Two bands meet at the valence top, to within 5 meV.", "HSE06 puts the conduction bottom at Γ, so the electrons' masses may differ from these.", "The remaining notes are on the crystal's structure and ground state.", "At its size, the gap in r²SCAN is typically 20 to 40% too narrow, by our tests, and can be under half the real one."]}, "run_times": {"this_property": ["r²SCAN single point with band energies (8 atoms, 169 k-points, bands at 48 k-points): 9 s on 4 vCPUs (Intel Xeon).", "r²SCAN single point with band energies, 5 runs (8 atoms, 169 k-points): from 6 s (bands at 157 k-points) to 17 s (bands at 253 k-points) on 16 vCPUs, summing to 60 s.", "BoltzTraP2, band interpolation and Boltzmann transport (8 atoms, 3 bands, 677 irreducible k-points): 29 s on 4 vCPUs (Intel Xeon).", "Together these used 19 vCPU-minutes."]}}